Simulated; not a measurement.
{"material": "amorphous Ge₁₆Sb₇Se₇₀Te₇", "family": "selector and phase-change alloys", "design": {"base": "Se", "second": "Te", "second_percent": 7, "third": "Sb", "third_percent": 7, "fourth": "Ge", "fourth_percent": 16}, "nominal_atomic_percent": {"Ge": 16.0, "Sb": 7.0, "Se": 70.0, "Te": 7.0}, "method": "A learned potential (a NEP) cooled 6 melts of about 100 atoms (starting temperature 1200 K) at 0.7 K/ps, under 0.3 GPa, and another, PET-MAD, annealed them. r²SCAN+rVV10 then relaxed each glass's atoms and volume at 0 K. The melts were cooled under a load, which was chosen to bring six trial glasses near their measured densities. So fast a quench leaves more disorder than a real glass has, and the composition may really crystallise or unmix. VASP then calculated the cells in r²SCAN+rVV10 at one k-point, without spin. A cell counts as relaxed if no force is over 0.15 eV/Å. A learned potential proposes how the ions follow a strain or a field, and directions in which it slides are pinned. That can leave one cell's modulus a fifth too high. The moduli are Voigt's averages, an upper bound. Neighbours are counted within 0.4 Å of the sum of their covalent radii but not across four-membered rings, and their means are over the atoms. The mean bond length averages each kind of bond's median. The formation energy is from the elements' crystals and molecules, whose runs had their own cutoff and k-meshes, with no correction. The electrons' responses are plain r²SCAN's. The spectrum is of independent electrons on a finer mesh, with the empty bands raised by HSE06's shift. Tauc's line is fitted where α is 100,000 to 400,000 per cm. The index is at 1550 nm, from that spectrum alone. The index leaves out the defects' absorption, below the Tauc gap or under 0.25 eV in r²SCAN. A nearly gapless cell's index can be a fifth from the others'.", "check_against_measurements": {"summary": "Against measurements on chalcogenide films and glasses, this method's mean error, and its root-mean-square error in a change, were: density 3% low and 4% (32 cases, and 1 with no value); Young's modulus 14% low and 20% (32 cases); index 7% high and 11% (18 cases); dielectric constant κ 4% high and 24% (8 cases, and 2 with no value); Tauc gap 22% low and 29% (27 cases). Over amorphous materials of all sorts, they were 1% high and 2% for 50 bond lengths, and 1% high and 13% for 53 coordination numbers. Between like materials the Tauc gap did no better than predicting no change. There were too few cases to judge dielectric constant κ. No formation energy or thermal conductivity was compared.", "properties": {"density": {"bar": "met", "least_change_taken_as_resolved": "10%"}, "Young's modulus": {"bar": "missed, with an error in a change of 20%, against a bar of 13% and 44% for predicting no change", "least_change_taken_as_resolved": "22%"}, "refractive index": {"bar": "missed, with an error in a change of 11%, against a bar of 3.5% and 22% for predicting no change", "least_change_taken_as_resolved": "13%"}, "mean bond length": {"bar": "missed, with an error in a change of 2.7% among films, against a bar of 2% and 22% for predicting no change", "least_change_taken_as_resolved": "4%"}, "mean coordination number": {"bar": "missed, with an error in a change of 13% (15% among films), against a bar of 10% and 69% for predicting no change", "least_change_taken_as_resolved": "17%"}}, "failed": {"Tauc gap, between like materials": "an error in a change of 29%, against a bar of 9% and 24% for predicting no change"}}, "remarks": ["Tauc's line is fitted to the cells' mean r²SCAN spectrum of independent electrons, raised by that much, where α is 100,000 to 400,000 cm⁻¹."], "density_g_per_cm3": {"mean": 4.435, "standard_error": 0.021, "cells": 6}, "youngs_modulus_gpa": {"mean": 13.843, "standard_error": 0.564, "cells": 6}, "refractive_index": {"mean": 2.709, "standard_error": 0.035, "cells": 4}, "static_dielectric_constant": {"mean": 11.174, "standard_error": 0.744, "cells": 4}, "tauc_gap_ev": {"mean": 1.493, "standard_error": 0.035, "cells": 4}, "mean_coordination": {"mean": 2.423, "standard_error": 0.011, "cells": 6}, "mean_bond_length_angstrom": {"mean": 2.445, "standard_error": 0.003, "cells": 6}, "formation_energy_ev_per_atom": {"mean": -0.102, "standard_error": 0.003, "cells": 6}, "reuss_lower_bound_on_youngs_modulus_gpa": 12.295, "neighbours": {"Ge": {"Se": {"number": 3.958, "median_distance_angstrom": 2.381}, "Te": {"number": 0.042, "median_distance_angstrom": 2.614}}, "Sb": {"Se": {"number": 3.071, "median_distance_angstrom": 2.633}, "Te": {"number": 0.048, "median_distance_angstrom": 2.836}}, "Se": {"Ge": {"number": 0.905, "median_distance_angstrom": 2.381}, "Sb": {"number": 0.307, "median_distance_angstrom": 2.633}, "Se": {"number": 0.624, "median_distance_angstrom": 2.358}, "Te": {"number": 0.183, "median_distance_angstrom": 2.562}}, "Te": {"Ge": {"number": 0.095, "median_distance_angstrom": 2.614}, "Sb": {"number": 0.048, "median_distance_angstrom": 2.836}, "Se": {"number": 1.833, "median_distance_angstrom": 2.562}, "Te": {"number": 0.19, "median_distance_angstrom": 2.752}}}, "spectrum": {"note": "Near and below the gap it includes the defect states that so fast a quench leaves.", "photon_energy_ev": [0.5, 1.0, 1.5, 2.0, 2.5, 3.0, 3.5, 4.0, 4.5], "epsilon_2": [0.0, 0.0, 0.46, 1.733, 4.319, 6.591, 7.882, 7.873, 7.593]}, "notes_on_the_results": {"remarks": ["HSE06's highest filled and lowest empty levels at Γ, which may be a defect's, lie 1.30, 1.79, 1.38, 1.51 eV apart in the cells. It puts the six levels on each side of the gap 0.54 eV further apart, on average, than r²SCAN does.", "The cells' own indices are 2.700, 2.613, 2.742, 2.779, and those cells' mean density is 4.448 g/cm³."]}, "run_times": ["melt and quench on a learned NEP in LAMMPS, and an anneal on PET-MAD-S 1.6, 6 runs (98 to 102 atoms): 723 to 1,792 s each on 4 vCPUs (AMD EPYC, Intel Xeon).", "r²SCAN+rVV10 relaxation in VASP, 6 runs (98 to 102 atoms): 607 to 1,290 s each on 16 vCPUs (AMD EPYC, Intel Xeon).", "r²SCAN response to a field in VASP, 4 runs (98 to 102 atoms): 1,127 to 2,483 s each on 16 vCPUs (AMD EPYC, Intel Xeon).", "r²SCAN+rVV10 force constants in VASP, 4 runs (98 to 102 atoms): 409 to 881 s each on 16 vCPUs (AMD EPYC, Intel Xeon).", "r²SCAN+rVV10 elastic constants in VASP, 6 runs (98 to 102 atoms): 781 to 1,538 s each on 16 vCPUs (AMD EPYC, Intel Xeon).", "HSE06 levels in VASP, 4 runs (98 to 102 atoms): 209 to 418 s each on 16 vCPUs (AMD EPYC, Intel Xeon).", "r²SCAN optical spectrum in VASP, 4 runs (98 to 102 atoms): 445 to 1,102 s each on 16 vCPUs (Intel Xeon)."]}